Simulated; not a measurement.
{"property": "adsorption energy", "adsorbate": "HexSH", "adsorbate_name": "hexanethiol", "adsorbate_formula": "C6H14S", "surface": "bare Cu(111)", "series": ["Adsorption of H2S and the thiols, RSH, on bare Cu(111), changing the group R", "Adsorption of HexSH on the close-packed faces of bare metals, changing the metal", "Adsorption of HexSH on the metals, nitrides and oxides that meet in selective deposition, changing the surface"], "definition": "The energy of the slab with one adsorbate, less those of the relaxed clean slab and the free adsorbate, so that a negative one means binding. It has no zero-point, thermal or spin–orbit term.", "method": "Plane-wave PAW DFT, with a dipole correction and Gaussian smearing of 0.2 eV, extrapolated to none. r²SCAN+rVV10 relaxed the slabs at a cutoff of 570 eV with a shifted 2×2 mesh, and their energies are single points with a shifted 3×3 mesh. rev-vdW-DF2 and vdW-DF2 each relaxed the lowest structure and its references again, with no search of its own (so a looser form may be lower in it) and with the slab scaled to its own lattice, at 510 eV (570 for vdW-DF2). The free adsorbate is in a box, at Γ with 0.01 eV of smearing, relaxed from a conformer that the learned potential OrbMol chose. The DFT code's cutoffs are the middle of a smooth edge, and its single points have its search for lower electronic states. The slab's runs have no spin.", "slab": "The slab was cut from the bulk crystal, with 4 atomic layers. The lowest 2 are held at the bulk's places. Its pattern was then repeated in a wider cell. Its cell has 108 Cu, and one adsorbate on one side, which is 0.67 per nm².", "search": "The learned potential PET-MAD with D3 and another learned potential proposed poses from 240 starts and 48 further moves. DFT took a few steps in 10 trials, and went on to relax 3. The search was for the whole molecule, and didn't look for its reactions, whose products may lie much lower. Starts were put in contact, so a barrier may lie between the gas and a structure here.", "known_errors": "Against 16 measured energies of NH₃ and small organic molecules on Cu, Ag, Au and Pt, r²SCAN+rVV10 failed our check. It missed them by 0.22 eV on average (31% of their mean), always binding too strongly, and changes between like cases by 0.22 eV (42%). The other methods' errors in the energies were 11% in rev-vdW-DF2, 34% in vdW-DF2 and 55% in RPBE (4 cases). Against the RPA on its own structures, on Cu, Ru, Mo and TiN, r²SCAN+rVV10 bound molecules more strongly by 0.42 eV on average (44%, in 38 cases), and atoms and radicals by 0.45 eV (12%, in 17). rev-vdW-DF2 did so by 21% and 13%. In 70 random cases, two searches that were at least as thorough as this one differed by over 0.05 eV in five (by up to 1.2 eV, or about 50%), and in a sixth only one of them found a minimum with the molecule whole. So a lower structure is missed in a few per cent or more. In 25 cases, 1.3 to 2 times the area moved the energy by 0.02 eV on average (1%), and 0.19 at most. On ten metallic faces two more held layers moved CO's and O's energies by 0.06 eV on average (2%), and by 0.13 at most.", "notes": ["Relaxed again without the slab, the molecule ended 0.01 eV below its first form in r²SCAN+rVV10, and the energies count from that lower one, which needn't be the lower in the other functionals."], "adsorption_energy_eV": {"r²SCAN+rVV10": -1.41, "rev-vdW-DF2": -1.14, "vdW-DF2": -0.77}, "agreement": "The 3 functionals agree on the sign. They span 0.64 eV, or 45% of r²SCAN+rVV10's value.", "log10_of_the_desorption_rate_per_s": {"about": "Only an estimate, which takes the binding energy for the barrier. Its prefactor of 1e16 per second is assumed, and could be off by two or three powers of ten. Each 0.1 eV of error in the energy is about another, and r²SCAN+rVV10 mostly binds too strongly, so the true rate is probably higher, and may lie outside the range. A reaction may come first.", "150 °C": {"r²SCAN+rVV10": -1, "range_over_the_functionals": [-1, 7]}, "300 °C": {"r²SCAN+rVV10": 4, "range_over_the_functionals": [4, 9]}}, "in_r²SCAN+rVV10": {"geometry": {"about": "A bond here is a distance within 0.4 Å of the sum of two covalent radii, or 0.3 Å with H.", "binding": "Its S is bonded to 1 Cu of the surface.", "bonds_to_the_surface": {"adsorbate S (which had bonds to 1 C and 1 H) to surface Cu": {"ang": [2.31], "bond_index_ICOBI": [0.23]}}, "height_of_its_lowest_S_over_the_outermost_Cu_ang": 2.4, "its_most_changed_bonds_free_and_adsorbed_ang": {"S–C": [[1.823, 1.837]], "C–H": [[1.094, 1.104], [1.095, 1.102], [1.097, 1.104], [1.095, 1.102]]}, "angles_free_and_adsorbed_deg": {"at its bonded S": [[97.4], [97.6]]}, "largest_move_in_the_slab_but_for_H_ang": {"Cu": 0.13}, "shortest_distance_to_its_periodic_images_ang": 6.06}, "parts_of_the_energy_eV": {"straining_the_slab": 0.06, "straining_the_adsorbate": 0.04, "between_its_periodic_images_without_the_slab": 0.0, "joining_the_two_in_those_shapes": -1.51}, "rVV10's_term_within_the_whole_eV": -0.63, "bader_charges_e": {"net_on_the_adsorbate's_atoms": 0.05, "at_its_closest_bonds_before_and_after": {"adsorbate S (which had bonds to 1 C and 1 H)": [0.0, -0.01], "surface Cu": [-0.03, 0.09]}}, "dipole_of_the_free_adsorbate_debye": 1.74, "work_function_clean_and_covered_eV": [4.94, 4.04], "d_band_centre_of_the_clean_site_from_the_fermi_level_eV": {"Cu": -2.6}, "other_relaxed_structures": [{"binding": "Its S is bonded to 1 Cu of the surface.", "closest_bonds": ["adsorbate S (which had bonds to 1 C and 1 H) to surface Cu, 2.31 Å"], "energy_from_the_same_zero_eV": -1.37}], "structure": {"about": "In Å, from the slab's nearest atom, with z along the outward normal.", "cell_ang": [[13.081, 0.0, 0.0], [-6.541, 11.329, 0.0], [0.0, 0.0, 30.0]], "adsorbate": ["C -4.12 -3.25 3.47", "C -2.60 -3.26 3.45", "C -2.01 -1.87 3.44", "C -0.48 -1.86 3.45", "C 0.10 -0.47 3.28", "C 1.60 -0.36 3.48", "S 2.64 -1.43 2.41", "H -4.54 -4.26 3.41", "H -4.52 -2.69 2.62", "H -4.51 -2.78 4.38", "H -2.25 -3.81 2.56", "H -2.22 -3.82 4.31", "H -2.36 -1.34 2.53", "H -2.38 -1.29 4.29", "H -0.13 -2.51 2.63", "H -0.12 -2.32 4.38", "H -0.37 0.22 3.99", "H -0.16 -0.09 2.28", "H 1.96 0.64 3.26", "H 1.89 -0.61 4.50", "H 2.10 -2.62 2.76"], "nearest_atoms_of_the_slab": ["Cu 0.00 0.00 0.00", "Cu 2.19 -1.27 0.15", "Cu -2.17 -1.27 0.01", "Cu -2.17 -3.80 0.01", "Cu -4.35 -2.53 0.01", "Cu 0.00 -2.54 -0.01", "Cu 2.20 -3.82 -0.01", "Cu 4.40 -2.55 -0.01", "Cu -2.17 1.25 0.01", "Cu 4.40 0.01 -0.01", "Cu 2.20 1.28 0.00", "Cu 0.02 2.51 0.01", "Cu -6.52 -3.79 0.01", "Cu -4.34 -0.01 0.01", "Cu -4.34 -5.05 0.01", "Cu -2.16 -6.31 0.02", "Cu -6.52 -1.27 0.01", "Cu 0.02 -5.05 0.01"]}}, "as_the_other_functionals_relaxed_it": {"rev-vdW-DF2": {"lattice_longer_by_percent": 1.3, "bond_from_its_S_to_Cu_ang": 2.35}, "vdW-DF2": {"lattice_longer_by_percent": 5.4, "bond_from_its_S_to_Cu_ang": 2.58}}, "orbital_levels_from_the_vacuum_eV": {"about": "An empty level within 1.2 eV of the vacuum is left out.", "r²SCAN+rVV10": {"free_adsorbate": {"highest_filled": -5.76}}}, "runs_below": "They are those on the slab with its adsorbate, and any that ran out of memory. The references' had like inputs, and are left out with their warnings. The first steps were stopped after six on purpose, which the DFT code can call a failure.", "run_times": ["run in the DFT code that needed more memory, 3 runs: 40 to 186 s each on 8 vCPUs (AMD EPYC).", "relaxations with a learned potential, and not DFT (129 atoms): 33 s on one shared H100.", "search for poses with the learned potential PET-MAD-S 1.6.0 and D3 (129 atoms): 1,983 s on 16 vCPUs (AMD EPYC).", "r²SCAN+rVV10 first steps from several poses in the DFT code, 3 runs (129 atoms): 1,670 to 3,151 s each on 8 vCPUs (AMD EPYC).", "r²SCAN+rVV10 relaxation, 3 runs (129 atoms): 176 to 1,961 s each on 8 vCPUs (AMD EPYC).", "r²SCAN+rVV10 single point, 2 runs (129 atoms): 564 to 1,210 s each on 16 vCPUs (AMD EPYC).", "rev-vdW-DF2 relaxation (129 atoms): 1,245 s on 8 vCPUs (AMD EPYC).", "rev-vdW-DF2 single point (129 atoms): 181 s on 16 vCPUs (AMD EPYC).", "vdW-DF2 relaxation (129 atoms): 567 s on 16 vCPUs (AMD EPYC).", "vdW-DF2 single point (129 atoms): 121 s on 32 vCPUs (AMD EPYC)."]}